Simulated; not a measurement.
{"material": "amorphous Ga₂O₃", "defect": "interstitial Cl", "method": "These results are calculated by density functional theory, in the hybrid HSE06 unless a key names another functional. The film is modelled by 6 periodic cells, with no surface, which were chosen from 8 for a low energy and a wide gap. First the learned potential PET-MAD-S 1.6 quenched them from the melt at about 50 K/ps, with springs to keep hot anions from pairing. r²SCAN then aged each by keeping whichever of over 100 local disturbances lowered it, and r²SCAN+rVV10 relaxed it to zero stress. Plain r²SCAN then relaxed its atoms once more. Each site is a random hollow of a cell. The film only relaxes about the defect, and isn't melted or annealed with it, so an impurity that was there during growth may be bonded otherwise. The search can move the defect by a bond or more, and to another place at each charge. Our plane-wave PAW DFT code relaxed each charge at fixed volume and spin, first in r²SCAN (500 eV) from distorted starts and from the neighbouring charges' structures, and then in HSE06 (450 eV) from the best of those, at the k-point (¼, ¼, ¼), with Γ too for the band edges. Spin–orbit coupling and zero-point motion are left out. Charged cells have Kumagai and Oba's correction, and vertical levels that of Gake et al., both in our own code, with the film's dielectric constants from perturbation theory in r²SCAN, at Γ in one to three of its cells.", "known_error": "In our tests, mostly on vacancies, H and main-group guests in oxides and nitrides, a site's thermodynamic level in HSE06 moved by 0.05 eV in VASP at the same structures (root mean square), by 0.2 in a cell four times as large, and by 0.2 with 60% more starts, which moved a mean of six sites by 0.1. Most hardly moved, and a few by 1 eV or more. Those starts moved HSE06's vertical levels by 0.4 eV, and formation energies in both HSE06 and r²SCAN by 0.2, apart from two sites in Si₃N₄. Where we compared them, HSE06's gaps of such cells lay from about 1.5 eV under measured ones (SiO₂ and AlN) to about 1 over (Nb₂O₅), so whether a level near an edge is in a real film's gap isn't settled.", "check_against_measurements": "In HSE06, eleven vertical levels in amorphous oxides were 0.9 eV from measured absorption, photoemission and detrapping energies (root mean square), which misses our bar of 0.6, though an absorption also has the attraction that these leave out. The error in a change was 1.2 eV, against 2.1 for predicting none. HSE06's thermodynamic levels in two silicate glasses failed against redox potentials in melts: under 80% of pairs were in order, and changes were worse than predicting none. A melt compensates each charge and these cells don't, and the errors follow the defect's charge, by about 1 eV for each unit.", "definitions": "A level is the Fermi level at which two relaxed charges are equal in energy, whatever barrier lies between them. A vertical level keeps the atoms of its first charge, and has no attraction between electron and hole. Each method's edges are its own highest filled and lowest empty levels of the same cell with nothing added. They can be tail states, and they and the film's own traps can lie on the miscoordinated atoms that a fast quench leaves. U is the level at which a charge gains an electron less that at which it loses one. It is given only at sites where every carrier is on or beside the defect, so its mean needn't be the difference of the mean levels. A carrier counts as spread if under about half of it lies in a sphere of 15 atoms' volume. So small a cell can't hold a shallow, hydrogen-like state. A state with no unpaired electron is spin-restricted. Each method has its own state of each charge, which is the lowest that it found, except that one with a spread carrier has to be 0.7 eV lower to count, and one with a carrier trapped elsewhere 0.5 eV. Charges that weren't tried can be lower, as the film itself can trap further carriers. A bond is any contact within 0.45 Å of the covalent radii's sum that no third atom bridges at over 80°. Formation energies have the Fermi level at the method's own valence edge, and exchange atoms with Cl₂ molecules. They leave out what the glass itself gained, where undoing the defect shows a gain. An atom's spin or share is that in its Voronoi cell.", "charges_tried": ["+1", "0", "−1"], "site": "1 of 6", "place_angstrom": [2.52, 2.46, 0.34], "the_host_cells_atoms_by_number_of_bonds_in_r2scan": {"Ga": {"4": 16, "5": 20, "6": 6}, "O": {"2": 1, "3": 50, "4": 12}}, "structure_before_relaxing_made_from_the_r2scan_host": {"lattice_angstrom": [[11.111, 0.098, 0.059], [0.102, 10.433, 0.263], [0.052, 0.265, 10.515]], "positions_angstrom": {"Ga1": [1.2, 8.9, 10.68], "Ga2": [6.72, 6.31, 1.29], "Ga3": [4.69, 10.46, 4.02], "Ga4": [2.4, 1.36, 5.32], "Ga5": [0.75, 6.71, 3.29], "Ga6": [3.93, 7.1, 3.35], "Ga7": [7.64, 6.76, 4.57], "Ga8": [7.87, 10.58, 6.47], "Ga9": [4.87, 10.24, 7.3], "Ga10": [8.64, 5.41, 9.49], "Ga11": [9.61, 8.95, 4.11], "Ga12": [8.02, 1.93, 9.23], "Ga13": [0.39, 2.63, 6.72], "Ga14": [7.77, 4.08, 3.4], "Ga15": [0.97, 6.97, 7.98], "Ga16": [3.79, 9.96, 0.9], "Ga17": [10.51, 0.43, 1.22], "Ga18": [8.23, 3.24, 6.55], "Ga19": [3.12, 8.26, 6.11], "Ga20": [4.16, 3.68, 3.56], "Ga21": [2.59, 4.76, 1.36], "Ga22": [6.22, 7.37, 7.66], "Ga23": [4.3, 7.14, -0.04], "Ga24": [2.93, 4.66, 9.01], "Ga25": [0.08, 9.61, 6.34], "Ga26": [8.02, 1.29, 3.11], "Ga27": [6.53, 9.09, 2.54], "Ga28": [5.93, 2.19, 5.08], "Ga29": [11.17, 5.56, 0.23], "Ga30": [2.01, 1.66, 2.13], "Ga31": [10.14, 5.52, 5.84], "Ga32": [9.03, 7.78, 7.33], "Ga33": [10.0, 10.26, 9.36], "Ga34": [2.04, 0.91, 8.44], "Ga35": [4.84, 1.81, 9.4], "Ga36": [6.63, 9.51, 9.96], "Ga37": [2.34, 5.07, 5.67], "Ga38": [6.11, 4.3, 9.17], "Ga39": [0.19, 2.93, 9.98], "Ga40": [1.76, 9.59, 3.54], "Ga41": [5.45, 4.99, 6.27], "Ga42": [9.3, 7.79, 1.32], "O43": [0.67, 5.65, 4.84], "O44": [8.42, 4.74, 5.06], "O45": [9.87, 1.63, 9.94], "O46": [1.35, 1.06, 3.73], "O47": [4.57, 8.45, 7.22], "O48": [9.44, 6.3, 0.33], "O49": [6.98, 5.29, 10.53], "O50": [6.32, 3.35, 6.48], "O51": [10.19, 9.11, 7.94], "O52": [9.38, 10.47, 2.79], "O53": [3.31, 0.21, 2.27], "O54": [7.96, 6.62, 8.27], "O55": [5.05, 6.97, 1.65], "O56": [0.92, 10.22, 9.39], "O57": [5.86, 0.36, 5.68], "O58": [6.41, 2.52, 10.02], "O59": [6.35, 0.44, 2.95], "O60": [6.27, 6.57, 5.77], "O61": [1.62, 4.32, 10.32], "O62": [8.36, 1.51, 7.41], "O63": [7.78, 8.47, 3.81], "O64": [10.22, 7.58, 2.89], "O65": [8.16, 10.44, 9.82], "O66": [10.25, 4.5, 9.85], "O67": [0.38, 8.89, 4.62], "O68": [3.64, 5.74, 10.38], "O69": [8.52, 2.85, 2.34], "O70": [0.92, 5.52, 1.83], "O71": [4.03, 4.3, 5.38], "O72": [4.33, 3.49, 8.84], "O73": [3.28, 6.74, 5.17], "O74": [3.1, 8.75, 10.64], "O75": [2.18, 5.53, 7.55], "O76": [7.44, 8.9, 7.27], "O77": [5.54, 0.32, 8.58], "O78": [3.28, 0.93, 7.07], "O79": [2.23, 7.81, 2.95], "O80": [1.09, 9.78, 1.73], "O81": [7.93, 3.86, 8.5], "O82": [5.6, 9.77, 0.94], "O83": [10.49, 6.39, 7.51], "O84": [9.42, 10.05, 5.62], "O85": [0.97, 7.19, 9.83], "O86": [3.13, 3.08, 2.04], "O87": [3.21, 1.14, 9.99], "O88": [0.48, 1.89, 1.13], "O89": [9.24, 7.21, 5.5], "O90": [3.11, 9.82, 5.07], "O91": [5.81, 7.92, 9.49], "O92": [5.99, 3.47, 3.66], "O93": [4.11, 1.82, 4.41], "O94": [7.49, 8.07, 1.14], "O95": [7.46, 5.83, 2.9], "O96": [3.5, 5.32, 2.93], "O97": [1.15, 2.55, 8.43], "O98": [0.75, 0.82, 6.42], "O99": [10.28, 9.09, 0.47], "O100": [5.37, 5.64, 8.01], "O101": [1.76, 3.19, 5.65], "O102": [7.83, 1.84, 4.92], "O103": [1.56, 8.43, 7.06], "O104": [5.03, 8.63, 3.61], "O105": [10.06, 3.75, 6.6], "Cl106": [2.52, 2.46, 0.34]}}, "gap_in_hse06_ev": 3.86, "gap_in_r2scan_ev": 2.68, "levels": [{"charges": "+1/0", "above_valence_edge_in_hse06_ev": 2.07, "below_conduction_edge_in_hse06_ev": 1.79, "above_valence_edge_in_r2scan_ev": 0.98}, {"charges": "0/−1", "above_valence_edge_in_hse06_ev": 1.41, "below_conduction_edge_in_hse06_ev": 2.46, "above_valence_edge_in_r2scan_ev": 0.66}, {"charges": "+1/−1", "above_valence_edge_in_hse06_ev": 1.74, "below_conduction_edge_in_hse06_ev": 2.13, "above_valence_edge_in_r2scan_ev": 0.82}], "vertical_levels": [{"from_charge": "0", "to_charge": "+1", "above_valence_edge_in_hse06_ev": -0.35, "below_conduction_edge_in_hse06_ev": 4.22, "notes_on_hse06": ["Here it lies within the valence band."]}, {"from_charge": "0", "to_charge": "−1", "above_valence_edge_in_hse06_ev": 3.27, "below_conduction_edge_in_hse06_ev": 0.6}, {"from_charge": "−1", "to_charge": "0", "above_valence_edge_in_hse06_ev": 0.14, "below_conduction_edge_in_hse06_ev": 3.73}], "u_by_charge_in_hse06_ev": {"0": -0.66}, "states_in_hse06": [{"charge": "+1", "unpaired_electrons": 0, "carriers": "on or beside the defect", "lowest_of_the_charges_tried_at_fermi_levels": "below 1.74 eV", "formation_energy_in_hse06_ev": -0.4, "formation_energy_in_r2scan_ev": 0.21, "correction_included_in_hse06_ev": 0.32, "bonds_of_the_added_Cl": "O at 1.68 Å", "new_bonds_between_anions": ["O58–Cl106 at 1.68 Å"], "other_minima": [{"uncorrected_energy_over_this_in_hse06_ev": 1.12, "unpaired_electrons": 2}], "unpaired_electrons_tried_in_either_method": [0, 2], "starts": {"HSE06": 2, "r²SCAN": 17}, "largest_force_ev_per_angstrom": 0.013, "relaxed_positions_of_atoms_that_moved_over_0.15_angstrom": {"Ga18": [8.26, 3.17, 6.36], "Ga35": [4.68, 1.81, 9.2], "Ga38": [6.08, 4.49, 9.06], "O58": [6.3, 2.3, 10.14], "O81": [7.81, 3.77, 8.67], "O86": [3.02, 3.12, 2.14], "Cl106": [5.94, 2.53, 1.19]}}, {"charge": "0", "unpaired_electrons": 1, "carriers": "on or beside the defect", "formation_energy_in_hse06_ev": 1.67, "formation_energy_in_r2scan_ev": 1.19, "bonds_of_the_added_Cl": "Ga at 2.49 Å", "atoms_with_most_spin": [{"atom": "Cl106", "spin": 0.55}, {"atom": "O58", "spin": 0.32, "from_the_added_atom_angstrom": 2.3, "bonds": "Ga at 1.87, Ga at 1.90, Ga at 1.99 Å"}], "unpaired_electrons_tried_in_either_method": [1], "starts": {"HSE06": 1, "r²SCAN": 15}, "largest_force_ev_per_angstrom": 0.035, "relaxed_positions_of_atoms_that_moved_over_0.15_angstrom": {"O58": [6.49, 2.54, 9.81], "O86": [2.86, 3.16, 2.31], "O92": [5.96, 3.56, 3.8], "Cl106": [5.18, 2.54, 1.15]}}, {"charge": "−1", "unpaired_electrons": 0, "lowest_of_the_charges_tried_at_fermi_levels": "above 1.74 eV", "formation_energy_in_hse06_ev": 3.08, "formation_energy_in_r2scan_ev": 1.86, "correction_included_in_hse06_ev": 0.0, "bonds_of_the_added_Cl": "Ga at 2.53, Ga at 2.54 Å", "unpaired_electrons_tried_in_either_method": [0], "starts": {"HSE06": 1, "r²SCAN": 10}, "largest_force_ev_per_angstrom": 0.026, "relaxed_positions_of_atoms_that_moved_over_0.15_angstrom": {"Ga30": [1.85, 1.73, 2.31], "Ga35": [4.82, 1.92, 9.55], "O46": [1.25, 0.96, 3.84], "O57": [5.9, 0.44, 5.81], "O58": [6.54, 2.54, 9.78], "O77": [5.45, 0.35, 8.7], "O81": [8.06, 3.94, 8.41], "O86": [2.41, 3.36, 2.74], "O92": [5.98, 3.56, 3.85], "O96": [3.73, 5.37, 2.84], "Cl106": [4.72, 2.9, 1.24]}}]}